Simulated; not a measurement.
{"series": "Ions by the loss of Me from GeMe2Iₙ, in the gas", "what_changes": "the number of I ligands, n", "about": "These values are gathered from the members' own records, and the series may have further members that aren't given here. A pair of members is compared in the methods that have both. The methods disagree on it if two put it in opposite orders, each by more than any stated margin, and it's otherwise too close to tell if one is within that margin. Signs are counted likewise. A percentage is null where the mean size is within the margin. Agreement between methods doesn't show that they're right.", "quantities": [{"quantity": "the threshold at 0 K of dissociative attachment, with the electron on what is lost, in eV", "methods_and_checks": ["A threshold is the least energy that an electron has to bring for the parts at rest, with no barrier or resonance calculated, and a negative one means that the step gives out energy. Single points in PySCF, in a triple-zeta basis with diffuse functions (quadruple zeta for CCSD(T)), on ωB97X-D3(BJ) structures, with a shared spin–orbit shift and, unless the value is vertical, zero-point energy. A member may never have been made. Each ion has the lowest form that any start reached. Other isomers weren't searched for, and may lie lower. Thresholds of attachment aren't checked against measurements."], "members": [{"member": "e⁻ + GeMe2 → GeMe + CH3⁻", "note": "GeMe2 keeps 1 imaginary mode, of up to 65i cm⁻¹, which pushing the atoms that way didn't remove.", "ωB97M-V": 2.68, "PBE0-D3(BJ)": 2.74, "r²SCAN-D4": 2.66, "B2GP-PLYP-D3(BJ)": 2.73, "CCSD(T)": 2.68}, {"member": "e⁻ + GeMe2I → GeMeI + CH3⁻", "ωB97M-V": 1.67, "PBE0-D3(BJ)": 1.87, "r²SCAN-D4": 1.86, "B2GP-PLYP-D3(BJ)": 1.78, "CCSD(T)": 1.69}, {"member": "e⁻ + GeMe2I2 → GeMeI2 + CH3⁻", "ωB97M-V": 3.14, "PBE0-D3(BJ)": 3.16, "r²SCAN-D4": 3.01, "B2GP-PLYP-D3(BJ)": 3.2, "CCSD(T)": 3.18}], "agreement": {"margin": 0.05, "all methods": {"on_each_member's_sign": {"agree": 3, "disagree": 0}, "on_each_pair's_order": {"agree": 3, "disagree": 0}}, "PBE0-D3(BJ) against ωB97M-V": {"on_each_member's_sign": {"agree": 3, "disagree": 0}, "on_each_pair's_order": {"agree": 3, "disagree": 0}, "mean_difference": 0.0933, "mean_absolute_difference_as_percent_of_the_mean_size": 3.7, "mean_absolute_difference_in_changes_between_members_as_percent_of_their_mean_size": 12.2}, "r²SCAN-D4 against ωB97M-V": {"on_each_member's_sign": {"agree": 3, "disagree": 0}, "on_each_pair's_order": {"agree": 3, "disagree": 0}, "mean_difference": 0.0133, "mean_absolute_difference_as_percent_of_the_mean_size": 4.5, "mean_absolute_difference_in_changes_between_members_as_percent_of_their_mean_size": 21.8}, "B2GP-PLYP-D3(BJ) against ωB97M-V": {"on_each_member's_sign": {"agree": 3, "disagree": 0}, "on_each_pair's_order": {"agree": 3, "disagree": 0}, "mean_difference": 0.0733, "mean_absolute_difference_as_percent_of_the_mean_size": 2.9, "mean_absolute_difference_in_changes_between_members_as_percent_of_their_mean_size": 4.1}, "CCSD(T) against ωB97M-V": {"on_each_member's_sign": {"agree": 3, "disagree": 0}, "on_each_pair's_order": {"agree": 3, "disagree": 0}, "mean_difference": 0.02, "mean_absolute_difference_as_percent_of_the_mean_size": 0.8, "mean_absolute_difference_in_changes_between_members_as_percent_of_their_mean_size": 2.7}}}, {"quantity": "the threshold at 0 K of dissociative ionisation, in eV", "methods_and_checks": ["A threshold is the least energy that an electron has to bring for the parts at rest, with no barrier or resonance calculated, and a negative one means that the step gives out energy. Single points in PySCF, in a triple-zeta basis with diffuse functions (quadruple zeta for CCSD(T)), on ωB97X-D3(BJ) structures, with a shared spin–orbit shift and, unless the value is vertical, zero-point energy. A member may never have been made. Each ion has the lowest form that any start reached. Other isomers weren't searched for, and may lie lower. The check that follows covers only the members that are marked as within it. On 16 measured thresholds of dissociative ionisation (of halomethanes, three hydrides and three carbonyls), ωB97M-V is off by a mean of 0.25 eV (2.1%), which passes the limit of 3% that was set beforehand, as do its trends."], "members": [{"member": "e⁻ + GeMe2 → GeMe⁺ + CH3 + 2 e⁻", "note": "GeMe2 keeps 1 imaginary mode, of up to 65i cm⁻¹, which pushing the atoms that way didn't remove.", "ωB97M-V": 9.63, "PBE0-D3(BJ)": 9.68, "r²SCAN-D4": 9.65, "B2GP-PLYP-D3(BJ)": 9.64, "CCSD(T)": 9.74}, {"member": "e⁻ + GeMe2I → GeMeI⁺ + CH3 + 2 e⁻", "ωB97M-V": 10.17, "PBE0-D3(BJ)": 10.12, "r²SCAN-D4": 10.0, "B2GP-PLYP-D3(BJ)": 10.1, "CCSD(T)": 10.21}, {"member": "e⁻ + GeMe2I2 → GeMeI2⁺ + CH3 + 2 e⁻", "ωB97M-V": 10.42, "PBE0-D3(BJ)": 10.29, "r²SCAN-D4": 10.14, "B2GP-PLYP-D3(BJ)": 10.28, "CCSD(T)": 10.4}], "agreement": {"margin": 0.05, "all methods": {"on_each_member's_sign": {"agree": 3, "disagree": 0}, "on_each_pair's_order": {"agree": 3, "disagree": 0}}, "PBE0-D3(BJ) against ωB97M-V": {"on_each_member's_sign": {"agree": 3, "disagree": 0}, "on_each_pair's_order": {"agree": 3, "disagree": 0}, "mean_difference": -0.0433, "mean_absolute_difference_as_percent_of_the_mean_size": 0.8, "mean_absolute_difference_in_changes_between_members_as_percent_of_their_mean_size": 22.8}, "r²SCAN-D4 against ωB97M-V": {"on_each_member's_sign": {"agree": 3, "disagree": 0}, "on_each_pair's_order": {"agree": 3, "disagree": 0}, "mean_difference": -0.143, "mean_absolute_difference_as_percent_of_the_mean_size": 1.6, "mean_absolute_difference_in_changes_between_members_as_percent_of_their_mean_size": 38.0}, "B2GP-PLYP-D3(BJ) against ωB97M-V": {"on_each_member's_sign": {"agree": 3, "disagree": 0}, "on_each_pair's_order": {"agree": 3, "disagree": 0}, "mean_difference": -0.0667, "mean_absolute_difference_as_percent_of_the_mean_size": 0.7, "mean_absolute_difference_in_changes_between_members_as_percent_of_their_mean_size": 19.0}, "CCSD(T) against ωB97M-V": {"on_each_member's_sign": {"agree": 3, "disagree": 0}, "on_each_pair's_order": {"agree": 3, "disagree": 0}, "mean_difference": 0.0433, "mean_absolute_difference_as_percent_of_the_mean_size": 0.6, "mean_absolute_difference_in_changes_between_members_as_percent_of_their_mean_size": 16.5}}}, {"quantity": "the threshold at 0 K of dissociative attachment, with the electron on what remains, in eV", "methods_and_checks": ["A threshold is the least energy that an electron has to bring for the parts at rest, with no barrier or resonance calculated, and a negative one means that the step gives out energy. Single points in PySCF, in a triple-zeta basis with diffuse functions (quadruple zeta for CCSD(T)), on ωB97X-D3(BJ) structures, with a shared spin–orbit shift and, unless the value is vertical, zero-point energy. A member may never have been made. Each ion has the lowest form that any start reached. Other isomers weren't searched for, and may lie lower. Thresholds of attachment aren't checked against measurements."], "members": [{"member": "e⁻ + GeMe2 → GeMe⁻ + CH3", "note": "GeMe2 keeps 1 imaginary mode, of up to 65i cm⁻¹, which pushing the atoms that way didn't remove.", "ωB97M-V": 2.02, "PBE0-D3(BJ)": 1.82, "r²SCAN-D4": 1.56, "B2GP-PLYP-D3(BJ)": 1.94, "CCSD(T)": 1.91}, {"member": "e⁻ + GeMe2I → GeMeI⁻ + CH3", "ωB97M-V": 0.45, "PBE0-D3(BJ)": 0.49, "r²SCAN-D4": 0.34, "B2GP-PLYP-D3(BJ)": 0.49, "CCSD(T)": 0.44}, {"member": "e⁻ + GeMe2I2 → GeMeI2⁻ + CH3", "ωB97M-V": 0.07, "PBE0-D3(BJ)": 0.11, "r²SCAN-D4": -0.06, "B2GP-PLYP-D3(BJ)": 0.14, "CCSD(T)": 0.12}], "agreement": {"margin": 0.05, "all methods": {"on_each_member's_sign": {"agree": 2, "disagree": 1}, "on_each_pair's_order": {"agree": 3, "disagree": 0}}, "PBE0-D3(BJ) against ωB97M-V": {"on_each_member's_sign": {"agree": 3, "disagree": 0}, "on_each_pair's_order": {"agree": 3, "disagree": 0}, "mean_difference": -0.04, "mean_absolute_difference_as_percent_of_the_mean_size": 11.0, "mean_absolute_difference_in_changes_between_members_as_percent_of_their_mean_size": 12.3}, "r²SCAN-D4 against ωB97M-V": {"on_each_member's_sign": {"agree": 2, "disagree": 1}, "on_each_pair's_order": {"agree": 3, "disagree": 0}, "mean_difference": -0.233, "mean_absolute_difference_as_percent_of_the_mean_size": 27.6, "mean_absolute_difference_in_changes_between_members_as_percent_of_their_mean_size": 17.9}, "B2GP-PLYP-D3(BJ) against ωB97M-V": {"on_each_member's_sign": {"agree": 3, "disagree": 0}, "on_each_pair's_order": {"agree": 3, "disagree": 0}, "mean_difference": 0.01, "mean_absolute_difference_as_percent_of_the_mean_size": 7.5, "mean_absolute_difference_in_changes_between_members_as_percent_of_their_mean_size": 7.7}, "CCSD(T) against ωB97M-V": {"on_each_member's_sign": {"agree": 3, "disagree": 0}, "on_each_pair's_order": {"agree": 3, "disagree": 0}, "mean_difference": -0.0233, "mean_absolute_difference_as_percent_of_the_mean_size": 6.7, "mean_absolute_difference_in_changes_between_members_as_percent_of_their_mean_size": 8.2}}}]}